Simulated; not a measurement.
{"formula": "Sn2Se3S", "space_group": "Pm", "property": "phonon spectrum", "method": {"name": "harmonic phonons by finite displacements in r²SCAN+rVV10", "program": "The DFT code for the forces and phonopy 4.13 for the interpolation, with our own scripts for the force constants and sums", "known_error": "In our tests of r²SCAN on insulators without moments, the highest optical frequency at Γ, without any longitudinal shift, was typically 1.3% from the measured one (91 crystals) and the entropy at 298 K 1.2% (62), with nine in ten within about 6 and 4%, but one soft polar mode was 30% too low."}, "notes": ["The force constants are from frozen waves at 8 distinct wavevectors, on a superlattice that is at least 7 Å across.", "The LO–TO splitting is from Born charges and ε∞ found by perturbation theory with r²SCAN.", "The optical frequencies at Γ are without the shift of the longitudinal modes.", "The sums over the modes are given whether or not the crystal survives to each temperature, and leave out anharmonicity and thermal expansion.", "An instability between the calculated wavevectors could be missed, as could a weak one to a uniform strain.", "The Debye temperature is that of a Debye spectrum with the same mean frequency, and can lie far from the usual one, which rests on the sound waves.", "The dispersion's lines are in the reciprocal axes of the conventional cell, and run from Γ up to the wave that doubles the primitive cell. A point with * is interpolated, which is least sure for the lowest branches, and can make a real mode imaginary. At ζ = 0 the longitudinal modes have their shift for that direction. On a superlattice under 10 Å across, a low mode with * can be off by half or more, as one was in our test of HfVGe. Here the interpolation may well make the lowest modes too soft.", "A negative frequency is an imaginary one.", "Wavevectors q are in the reciprocal axes of the conventional cell.", "The values leave out spin–orbit coupling."], "caution": "Some of these results are doubtful; see the notes after them.", "values": {"has_imaginary_modes": false, "highest_frequency_cm-1": 307, "optical_frequencies_at_gamma_cm-1": [66, 80, 113, 132, 137, 138, 154, 158, 170, 186, 200, 214, 236, 247, 299], "highest_longitudinal_frequency_at_gamma_cm-1": 307, "frequencies_at_zone_boundary_cm-1": {"q = (1/2, 0, 0)": [23, 23, 38, 64, 78, 117, 123, 137, 138, 156, 160, 169, 187, 200, 213, 239, 245, 307], "q = (0, 0, 1/2)": [38, 41, 58, 60, 101, 106, 117, 136, 159, 162, 174, 189, 199, 200, 205, 226, 271, 286], "q = (1/2, 0, 1/2)": [39, 42, 60, 64, 101, 103, 119, 139, 159, 160, 171, 184, 198, 200, 205, 221, 258, 287], "q = (1/2, 1/2, 0)": [58, 61, 107, 109, 119, 125, 136, 147, 152, 173, 174, 177, 190, 195, 208, 239, 254, 273], "q = (0, 1/2, 0)": [58, 60, 103, 106, 121, 128, 136, 150, 154, 174, 175, 178, 191, 192, 208, 237, 258, 274], "q = (1/2, 1/2, 1/2)": [62, 64, 78, 80, 124, 132, 135, 140, 156, 164, 165, 179, 186, 206, 229, 232, 250, 278], "q = (0, 1/2, 1/2)": [64, 67, 80, 81, 108, 126, 132, 140, 160, 168, 169, 178, 184, 207, 229, 232, 254, 279]}, "dispersion_cm-1": {"(ζ, 0, 0)": {"ζ = 0": [0, 0, 0, 66, 80, 113, 132, 137, 138, 154, 158, 170, 186, 200, 214, 237, 249, 307], "ζ = 1/8*": [9, 9, 14, 66, 80, 114, 131, 137, 137, 155, 158, 169, 186, 200, 214, 238, 248, 307], "ζ = 1/4*": [16, 16, 27, 65, 79, 116, 127, 136, 137, 156, 159, 169, 187, 200, 213, 238, 247, 307], "ζ = 3/8*": [21, 22, 35, 64, 78, 117, 124, 137, 137, 156, 160, 169, 187, 200, 213, 239, 245, 307], "ζ = 1/2": [23, 23, 38, 64, 78, 117, 123, 137, 138, 156, 160, 169, 187, 200, 213, 239, 245, 307]}, "(0, ζ, 0)": {"ζ = 0": [0, 0, 0, 66, 80, 113, 132, 137, 142, 154, 170, 182, 186, 214, 236, 245, 247, 299], "ζ = 1/8*": [16, 28, 46, 58, 92, 123, 134, 136, 144, 159, 167, 182, 192, 210, 234, 243, 247, 294], "ζ = 1/4*": [36, 48, 55, 87, 113, 129, 135, 141, 151, 163, 171, 178, 200, 202, 222, 238, 251, 284], "ζ = 3/8*": [51, 55, 82, 112, 118, 128, 137, 147, 158, 166, 172, 181, 191, 201, 209, 237, 255, 276], "ζ = 1/2": [58, 60, 103, 106, 121, 128, 136, 150, 154, 174, 175, 178, 191, 192, 208, 237, 258, 274]}, "(0, 0, ζ)": {"ζ = 0": [0, 0, 0, 66, 80, 113, 133, 137, 138, 158, 168, 186, 200, 202, 214, 241, 269, 299], "ζ = 1/8*": [-6, 17, 29, 65, 79, 113, 135, 137, 138, 158, 169, 185, 200, 202, 214, 240, 269, 297], "ζ = 1/4*": [8, 33, 56, 62, 75, 115, 131, 137, 146, 159, 172, 184, 200, 202, 211, 235, 270, 292], "ζ = 3/8*": [24, 47, 52, 68, 82, 116, 120, 136, 156, 159, 176, 184, 199, 201, 207, 229, 271, 288], "ζ = 1/2": [38, 41, 58, 60, 101, 106, 117, 136, 159, 162, 174, 189, 199, 200, 205, 226, 271, 286]}}, "density_of_states": {"bin_width_cm-1": 20, "percent_of_modes": [1, 3, 9, 6, 4, 6, 14, 10, 13, 9, 8, 7, 5, 3, 3, 0]}, "mean_frequency_cm-1": 155, "mean_frequency_by_element_cm-1": {"Sn": 132, "Se": 145, "S": 231}, "debye_temperature_of_the_mean_frequency_K": 297, "widest_gap_cm-1": 0, "zero_point_energy_meV_per_atom": 28.8, "vibrational_free_energy_meV_per_atom": {"50 K": 28, "100 K": 23, "200 K": 2, "298 K": -30, "600 K": -173, "1000 K": -421}, "vibrational_entropy_J_per_K_mol_atoms": {"50 K": 4.8, "100 K": 13.3, "200 K": 27.0, "298 K": 36.1, "600 K": 53.1, "1000 K": 65.7}, "isochoric_heat_capacity_J_per_K_mol_atoms": {"50 K": 8.0, "100 K": 16.6, "200 K": 22.2, "298 K": 23.6, "600 K": 24.6, "1000 K": 24.8}, "isochoric_specific_heat_at_298_K_J_per_g_K": 0.28, "mean_on_site_force_constant_N_per_m": {"Sn": 156, "Se": 110, "S": 107}, "rms_displacement_along_one_axis_at_298_K_Å": null, "rms_displacement_along_one_axis_at_0_K_Å": null, "rms_displacement_by_axis_at_298_K_Å": null}, "structure": {"cell": {"a": 6.179, "b": 3.786, "c": 6.551, "beta": 89.97}, "sites": [["Sn", "1a", 0, 0, 0], ["Sn", "1b", 0.0035, 0.5, 0.4957], ["Se", "1a", 0.2595, 0, 0.3298], ["Se", "1a", 0.7449, 0, 0.6635], ["Se", "1b", 0.2568, 0.5, 0.8321], ["S", "1b", 0.7692, 0.5, 0.1662]], "relaxed_in": "r²SCAN+rVV10", "starting_structure": "a calculated one from the Open Quantum Materials Database"}, "ground_state": {"method": "r²SCAN+rVV10", "program": "dft", "energy_above_hull_meV_per_atom": 6, "magnetic_order": "none"}, "notes_on_the_results": {"notes": ["No mode is imaginary at the wavevectors that were calculated. Between them the interpolation dips to 6i cm⁻¹ in a few modes, which is probably its own error. Calculated directly at q = (0, 0, 1/6), where it gave 6i, the lowest mode is 12 cm⁻¹.", "The zone's boundary is listed only where a wave doubles the cell. The softest mode there has 51% of its kinetic energy on Sn and 43% on Se, and moves the atoms mostly along b.", "The spectrum has no gap wider than 6 cm⁻¹.", "The displacements are unsettled and may be far off, and the sums at 50 to 200 K are less sure than the rest, since they rest on the longest waves, which the interpolation makes too soft.", "The remaining notes are on the crystal's structure and ground state.", "At its size, the gap in r²SCAN+rVV10 is typically 20 to 40% too narrow, by our tests, and can be under half the real one."]}, "run_times": {"this_property": ["r²SCAN+rVV10 single point, 26 runs (6 atoms): from 21 s to 29 s (both of those: 192 k-points) on 4 vCPUs (AMD EPYC), summing to 11 min.", "r²SCAN+rVV10 single point, 84 runs: from 8 s (12 atoms, 96 k-points) to 60 s (36 atoms, 40 k-points) on 16 vCPUs (AMD EPYC), summing to 26 min.", "r²SCAN DFPT permittivity and Born charges with their ground state (6 atoms, 144 k-points, further k-points of its own for the field's response): 33 s on 16 vCPUs (AMD EPYC).", "phonopy, phonon spectrum and thermal properties from given force constants (6 atoms): 2 s on 4 vCPUs (AMD EPYC).", "phonopy, phonon density of states from given force constants (6 atoms): 2 s on 4 vCPUs (AMD EPYC).", "phonopy, phonon dispersion from given force constants (6 atoms): 2 s on 4 vCPUs (AMD EPYC).", "Together these used 7.8 vCPU-hours."]}}